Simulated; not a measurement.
{"formula": "PbCrAsO6", "space_group": "P312", "property": "electric field gradients and quadrupole couplings", "method": {"name": "r²SCAN+U (U = 1 eV on Cr)", "program": "dft", "known_error": "In our tests on 74 crystals, none a known magnet or with a U, 83 quadrupole couplings lay typically 10% from the measured ones, but small ones can be far off, and in four salts with nearly degenerate d orbitals Fe's Mössbauer splittings were mostly 1.6 to 3 times too large."}, "notes": ["The gradients are for atoms at rest. Vzz is the tensor's principal value of largest size. A coupling is the size of eQVzz/h, for the isotope's tabulated quadrupole moment Q (Stone, IAEA, INDC(NDS)-0833, 2021).", "Spin–orbit coupling is left out, which can move the gradients at and beside Pb. In our tests it moved some heavy elements' by next to nothing, and Bi's in Bi₂Se₃ by over half.", "We haven't compared a gradient at Pb with measurement, so the known error doesn't cover it.", "The gradients are those of the magnetic state, whose order, uneven filling of the orbitals or slight distortion can give a site a gradient or an asymmetry that the structure's symmetry forbids. Where it makes a site's atoms differ, the largest is given. An NQR line leaves out the hyperfine field of that order, which would split it.", "The remaining notes are on the crystal's structure and ground state.", "r²SCAN+U can choose the wrong magnetic order, or give one to a crystal that really has none."], "caution": "The crystal's structure or ground state is in some doubt; see the notes after the results.", "structure": {"cell": {"a": 4.949, "c": 5.279}, "sites": [["Pb", "1a", 0, 0, 0], ["Cr", "1d", "1/3", "2/3", 0.5], ["As", "1f", "2/3", "1/3", 0.5], ["O", "6l", 0.397, 0.0044, 0.6986]], "relaxed_in": "r²SCAN+U (U = 1 eV on Cr)", "starting_structure": "a calculated one from the Alexandria database"}, "values": {"sites": {"Pb": {"Vzz_1e21_V_per_m2": -9.71, "asymmetry": 0.0}, "Cr": {"Vzz_1e21_V_per_m2": -9.11, "asymmetry": 0.0, "isotope": "53Cr", "quadrupole_coupling_size_MHz": 33.0, "highest_NQR_line_MHz": 16.5}, "As": {"Vzz_1e21_V_per_m2": 0.43, "asymmetry": 0.0, "Vzz_axis": "along c", "isotope": "75As", "quadrupole_coupling_size_MHz": 3.26, "highest_NQR_line_MHz": 1.63}, "O": {"Vzz_1e21_V_per_m2": -7.01, "asymmetry": 0.79, "isotope": "17O", "quadrupole_coupling_size_MHz": 4.34, "highest_NQR_line_MHz": 1.19}}}, "ground_state": {"method": "r²SCAN+U", "program": "dft", "energy_above_hull_meV_per_atom": 93, "magnetic_order": "antiferromagnetic"}, "notes_on_the_results": {"notes": ["By Löwdin's projections, As's p orbital along the axis of Vzz holds 0.65 electrons, and the two across it 0.67 each on average. These counts move charge from anions to cations, so they compare only between sites with like neighbours, and to about 0.03 electron. In our tests an imbalance of under 0.2 electron followed the gradient poorly.", "The remaining notes are on the crystal's structure and ground state.", "Started from a learned potential's guess instead, DFT relaxes the crystal into another form, with space group P312 and 10.98 Å³ per atom, which is 25 meV per atom lower, and which the energy above the hull doesn't count.", "The electrons with a U may settle in several states, and this is the lowest that a search found in this cell.", "In our tests on oxides of tetravalent or pentavalent Cr, so narrow a gap in r²SCAN with a U was typically a quarter of HSE06's. So it may be several times too narrow, though the only one that we could set against measurement was too wide."]}, "run_times": {"this_property": ["r²SCAN+U single point with electric field gradients (18 atoms, 500 k-points, spin-polarised): 36 s on 16 vCPUs (Intel Xeon).", "r²SCAN+U single point (18 atoms, 500 k-points, spin-polarised): 55 s on 16 vCPUs (Intel Xeon).", "Together these used 24 vCPU-minutes."]}}